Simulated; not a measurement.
{"formula": "RbNbO3", "space_group": "P4mm", "property": "orbital make-up of the electronic states", "method": {"name": "r²SCAN, with Löwdin's projections of the states", "program": "our DFT code", "known_error": "In our tests on 61 crystals, our DFT code and VASP agreed within 0.05 eV on a centre and 1 point on a share nine times in ten, but another choice of orbitals often changes a share by 10 to 60% of itself, and typically moves a centre by 0.1 eV, or by 0.3 for an early metal's d and 0.7 for a metal's p."}, "notes": ["Our DFT code projects the states on free atoms' orbitals, made orthogonal by Löwdin's method, and our own script averages over energy, so counts and shares are approximate.", "A shell's centre is the mean energy of the middle 80% of its filled states, over all its element's atoms, and its marks are the means around their 10% and 90% points. Its count includes its share of the bonds, so a formally empty shell has one too.", "What a shell has below the lowest energy that is counted, as in the 2s bands of N, O and F, is left out, so its count can be short.", "Energies are from the valence-band top, and states are counted down to −12 eV, or −17 for Rb 4p. A shell may have gaps between its marks, so its centre is a mean and needn't be a level. Weight in a distant band can pull a mark far out, and the centre too.", "The shares of the highest filled and the lowest empty state are means over any states that are degenerate with them. Those within 0.3 eV can differ, since a flatter band nearby can outweigh that state.", "The rest of the states lies in shells that aren't named, such as most elements' outer s, or in no orbital, as between the atoms. Most metals' empty p shells aren't projected on, so their neighbours' counts and shares take in part of that weight.", "These states are calculated without spin–orbit coupling, which would split Rb 4p.", "The remaining notes are on the crystal's structure and ground state.", "The measured crystal that matches it was made under high pressure, and may be only metastable at normal pressure.", "A real form can lie above another if it is made at high pressure or temperature. DFT can also misrank two forms, as r²SCAN puts rutile above anatase, and hcp Co above bcc.", "The gap in r²SCAN is typically 20 to 30% too narrow, by our tests."], "caution": "The crystal's structure or ground state is in some doubt; see the notes after the results.", "structure": {"cell": {"a": 3.837, "c": 5.506}, "sites": [["Rb", "1a", 0, 0, 0], ["Nb", "1b", 0.5, 0.5, 0.5083], ["O", "1b", 0.5, 0.5, 0.1854], ["O", "2c", 0.5, 0, 0.5974]], "relaxed_in": "r²SCAN", "starting_structure": "a measured one from the Crystallography Open Database"}, "values": {"filled_shells": {"Rb 4p": {"electrons_per_atom": 5.9, "centre_eV": -9.41, "lower_mark_eV": -9.7, "upper_mark_eV": -9.0}, "Nb 4d": {"electrons_per_atom": 2.6, "centre_eV": -4.03, "lower_mark_eV": -5.1, "upper_mark_eV": -2.8}, "O 2p": {"electrons_per_atom": 4.9, "centre_eV": -2.75, "lower_mark_eV": -4.7, "upper_mark_eV": -1.3}}, "shares_within_0.3_eV_of_the_valence_band_top_percent": {"O 2p": 99, "the rest": 1}, "shares_within_0.3_eV_of_the_conduction_band_bottom_percent": {"Nb 4d": 95, "O 2p": 4, "the rest": 1}, "shares_of_the_highest_filled_state_percent": {"O 2p": 100}, "shares_of_the_lowest_empty_state_percent": {"Nb 4d": 100}}, "ground_state": {"method": "r²SCAN", "program": "our DFT code", "energy_above_hull_meV_per_atom": 19, "magnetic_order": "none"}, "notes_on_the_results": {"notes": ["The highest energy at which Rb 4p holds most of the states is −9.09 eV, and the next band begins 3.70 eV above that.", "The remaining notes are on the crystal's structure and ground state.", "The crystal's relaxation moved far from the starting structure.", "Its volume ends 17% larger and its cell's c ends 28% longer than in the measured structure from which it began, which is beyond the usual error.", "The crystal lies 19 meV per atom above another structure of this formula, a measured one (COD 1530739) in space group P-1."]}, "run_times": {"this_property": ["Our DFT code, r²SCAN single point with density of states (5 atoms, 245 k-points, 2,250-point k-mesh for the density of states): 15 s on 4 vCPUs (AMD EPYC)."]}}